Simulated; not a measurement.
{"formula": "CaTi5O11", "space_group": "Pnma", "property": "refractive index and optical absorption", "method": {"name": "r²SCAN by independent particles, moved to HSE06's gap, without excitons, local fields, phonons or spin–orbit coupling", "program": "dft", "known_error": "In our tests on 54 crystals with direct gaps over 1.2 eV, it missed the refractive index measured below the gap by 3% on average, while Abbe numbers were about a quarter too high, and absorption near the edge was often only half the measured."}, "notes": ["The onsets share the error of HSE06's gap. In our tests on 35 oxides of early transition metals to which it gave over 4 eV, HSE06's gap was always wider than the measured one, mostly an edge of absorption, by 1.0 eV on average.", "Coordinates of k are in the reciprocal axes of the conventional cell.", "The remaining notes are on the crystal's structure and ground state.", "In a wide-gap oxide of Ti, V, Nb, Ta, Mo or W, the gap in r²SCAN is typically 0 to 15% below the measured edge of absorption, by our tests."], "values": {"refractive_index_at_long_wavelengths": 2.18, "electronic_permittivity": 4.73, "refractive_index_at_589_nm": 2.25, "refractive_index_at_589_nm_by_polarisation": {"along a": 2.23, "along b": 2.25, "along c": 2.26}, "birefringence_at_long_wavelengths": 0.026, "birefringence_at_589_nm": 0.035, "abbe_number": 23, "onset_of_direct_absorption_at_1_per_μm_eV": 4.59, "onset_above_band_gap_eV": 0.42, "onset_of_direct_absorption_at_10_per_μm_eV": 4.81, "direct_absorption_at_589_nm_per_μm": 0, "efficiency_of_an_ideal_solar_cell_0.5_μm_thick_by_direct_absorption_percent": 0.0}, "structure": {"cell": {"a": 12.047, "b": 17.791, "c": 3.767}, "sites": [["Ca", "4c", 0.1191, 0.25, 0.0066], ["Ti", "4c", 0.4067, 0.25, 0.9729], ["Ti", "8d", 0.0668, 0.0775, 0.5004], ["Ti", "8d", 0.2283, 0.5752, 0.5007], ["O", "4c", 0.4235, 0.25, 0.5015], ["O", "8d", 0.0456, 0.1779, 0.5013], ["O", "8d", 0.0793, 0.5452, 0.5003], ["O", "8d", 0.1063, 0.0765, 0.0007], ["O", "8d", 0.2097, 0.675, 0.4993], ["O", "8d", 0.2403, 0.0544, 0.5006]], "relaxed_in": "r²SCAN", "starting_structure": "a calculated one from the Materials Cloud three-dimensional crystals database, as copied in the data set Massive Atomic Diversity"}, "ground_state": {"method": "r²SCAN", "program": "dft", "energy_above_hull_meV_per_atom": 1, "magnetic_order": "none"}, "notes_on_the_results": {"notes": ["Every transition is moved up by 1.24 eV, which makes the least direct gap 4.50 eV, as in HSE06. The band gap in HSE06 is 4.17 eV, and without phonons nothing is absorbed between the two.", "The transition across r²SCAN's least direct gap, at a point near k = (0, 0, 0.45), is weak: its Kane energy 2|p|²/m is 0.07 eV, as a mean over polarisations (0.15 along a, 0.06 along b and 0.00 along c). Several states lie at each end, and the Kane energy is summed over those at one end. The first transition at that point whose mean Kane energy is 1 eV or more lies 0.65 eV higher.", "Some polarisation reaches 1 per μm at 4.51 eV, and at 4.67 eV all of them do, a spread of 0.16 eV. By axis, it is first reached at 4.57 eV along a, 4.51 eV along b and 4.67 eV along c. In between, the strongest absorption falls back to 1.5 per μm, at 4.58 eV.", "Up to 12 eV, the mean ε₂, smoothed, has peaks of 8.0 at 6.1 eV and 6.3 at 9.0 eV."]}, "run_times": {"this_property": ["HSE06 single point with band energies (68 atoms, 10 k-points, bands at 5 k-points): 69 s on 32 vCPUs (AMD EPYC).", "r²SCAN single point with independent-particle optics, 2 runs (68 atoms, 24 k-points): 53 s (1 k-point for the optics, 220 empty bands) and 19 min (302 empty bands) on 16 vCPUs (AMD EPYC).", "Together these used 6.0 vCPU-hours."]}}